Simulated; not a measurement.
{"what": "The passage of one Ti atom through monolayer 1H-WS₂ with one W vacancy.", "series": ["Metals through monolayer 1H-WS₂ with one W vacancy (the metal changes)", "Ti through openings in monolayer 1H-WS₂ (the opening changes)", "Ti through sheets with one metal vacancy (the sheet changes)"], "method": "Plane-wave PAW DFT in our DFT code, with a smooth cutoff about 360 eV, Gaussian smearing of 0.01 eV, a dipole correction and a search for lower electronic states at each minimum and top. Structures, and every value that names no other method, are from r²SCAN+rVV10 on Γ alone, at its own lattice constant. The values of HSE06+rVV10, rev-vdW-DF2, RPBE are single points at those structures, and not their own minima or saddles. HSE06's rVV10 has our DFT code's own fitted damping. RPBE has no dispersion. Each value under energies includes the change that r²SCAN+rVV10 gave on a Γ-centred 3×3 k-mesh. The periodic cell is neutral, with one guest, and the sheet free-standing, with no substrate, metal film or field. Energies are static, with no zero-point or thermal terms, and with collinear spin and no spin–orbit coupling.", "search": "The learned potential PET-MAD-S 1.6 proposed the structures: it dropped the atom on up to ten spots of each face (or of one, where they're alike) and put it at 16 random places in the sheet, all within 2.4 Å of the defect's middle. The minima and tops given here were then relaxed in r²SCAN+rVV10, with every atom free and the cell fixed, the tops by a climbing elastic band. The atom was also dropped into the widest channel in r²SCAN+rVV10 itself. The path is the lowest over all those hops, which may be joined through copies by symmetry. Hops that looked far lower than the highest weren't climbed. No path was tried on which the atom stays behind in place of one of the sheet's, so a lower route may exist.", "lab_check": "The barriers are unchecked, as we found no measured one for a metal's passage through a known opening. Against related measurements, mostly on supported sheets or bulk crystals, r²SCAN+rVV10 missed two of our marks. Taking a top under the free atom's energy plus 0.3 eV as passable, it gave 4 of 5 reported outcomes (3 of them inferred with DFT's help), but not the only one that was blocked, Au at bilayer silica. For K on graphene it gave a binding 46% (0.46 eV) stronger, and a height just over 7% lower, than those on graphite, against marks of 25% and 7%. It met our marks on 6 bond lengths in graphene's holes (1.2% off on average; 4 are EXAFS fits of N-doped carbon powders) and on adatoms' sites and magnetism (5 of 6 right, but not Co's site).", "known_errors": "The search can miss a lower path or minimum. A second one, with other random starts and twice the effort, moved 5 of 58 random cases' barriers by over 0.1 eV: one down by 0.4 eV (53%), and four up by 8 to 14%. Another learned potential led DFT to a barrier over 0.1 eV lower in 2 of 27 (by 4 to 5%), and to such a deeper minimum in 1 of 28 (by 7% of its binding). Cells about twice as large moved 10 barriers by 0.05 eV on average (1.5% of their mean, but 45% of the smallest), and their binding energies by up to 7%, though the cases that depend most on the k-mesh weren't among them. In 4 cases VASP, on the same structures, differed by up to 0.02 eV in the barrier (at most 8%) and up to 0.13 eV in the binding energy (29% of that one).", "definitions": "A minimum counts if the guest has pulled none of the sheet's atoms from its place and lies within 3.2 Å of the defect's axis, or else only where no other was found. A landing is the lowest such one that an atom dropped from that side relaxed into, which can lie within the sheet, or at which the proposed paths stopped at over 2.1 Å from the middle on that side, if the way from there has the same top. A barrier is the path's top over that landing, so it leaves out the energy to get away again afterwards. The binding energy is the free atom's and the empty sheet's, less that of the deepest minimum that counts, which needn't lie on the path. A height is over the sheet's middle plane, as that lies about the atom. The solid metal is hcp Ti.", "empty_sheet": {"cell": "W26S54", "unstrained_lattice_constant_A": 3.17, "faces_are_alike": true, "widest_straight_channel_radius_to_the_nuclei_A": 1.91, "cell_moment_muB": {"r²SCAN+rVV10": 0.0, "HSE06+rVV10": 0.0, "rev-vdW-DF2": 0.0, "RPBE": 0.0}, "highest_filled_and_lowest_empty_level_from_the_upper_vacuum_eV": {"r²SCAN+rVV10": [-5.85, -5.22], "HSE06+rVV10": [-6.18, -5.13]}, "about": "This is the lowest form that was found from starts near the plain cut. One whose atoms have hopped to other sites could be lower.", "largest_move_as_the_opening_relaxed_A": 0.09}, "free_atom_moment_muB": {"r²SCAN+rVV10": 4.0, "HSE06+rVV10": 2.0, "rev-vdW-DF2": 3.47, "RPBE": 3.67}, "outcome": "From above the atom relaxes as far as it does from below, so no barrier was found on the way in. What holds it back is the depth of its minimum. In r²SCAN+rVV10 the opening holds the atom 10.3 eV more tightly than the perfect sheet does, so getting away costs more than passing.", "energies": {"barrier_from_above_eV": {"r²SCAN+rVV10": 0.0}, "binding_energy_eV": {"r²SCAN+rVV10": 12.21, "HSE06+rVV10": 12.48, "rev-vdW-DF2": 12.23, "RPBE": 11.35}, "deepest_minimum_over_the_solid_metal_eV": {"r²SCAN+rVV10": -7.33}, "deepest_minimum_over_an_adatom_on_the_perfect_sheet_eV": {"r²SCAN+rVV10": -10.33, "HSE06+rVV10": -10.83, "rev-vdW-DF2": -10.07, "RPBE": -9.81}}, "agreement": {"binding_energy": "The 4 functionals span 1.13 eV (9% of r²SCAN+rVV10's value), and agree on the sign."}, "landing_from_above": {"height_A": 0.0, "nearest_neighbours_A": {"S": [2.41, 2.41, 2.41, 2.41, 2.43, 2.43], "W": [3.16, 3.16, 3.21, 3.21, 3.24, 3.24]}, "guest_hirshfeld_moment_muB": 0.31, "guest_bader_charge_e": 1.67, "largest_move_of_a_sheet_atom_A": 0.08, "cell_moment_muB": {"r²SCAN+rVV10": 2.0, "HSE06+rVV10": 2.0, "rev-vdW-DF2": 2.0, "RPBE": 2.0}, "about_the_moments": "On the finer k-mesh r²SCAN+rVV10 gives the cell 0.0 μB, so these moments, and the splitting of any levels, come partly from the coarser one.", "highest_filled_and_lowest_empty_level_from_the_upper_vacuum_eV": {"r²SCAN+rVV10": [-5.82, -5.61], "HSE06+rVV10": [-6.07, -5.54]}}, "structures": {"about": "Cartesian positions in Å, from r²SCAN+rVV10, of the guest and of 24 of the sheet's atoms about its way.", "cell": [[14.265, 8.236, 0.0], [-14.265, 8.236, 0.0], [0.0, 0.0, 17.0]], "empty": ["W 3.18 -0.07 0.00", "S 4.80 -0.94 -1.56", "S -3.12 1.80 1.54", "S -3.12 1.80 -1.54", "S 1.66 -0.96 1.56", "S 1.66 -0.96 -1.56", "W -1.53 2.79 0.00", "S 0.00 1.92 1.56", "S 0.00 1.91 -1.56", "W 1.53 2.79 0.00", "S 3.12 1.80 1.54", "S 3.12 1.80 -1.54", "W -1.65 -2.72 0.00", "S 0.00 -3.61 1.54", "S 0.00 -3.61 -1.54", "W 1.65 -2.72 0.00", "S 3.21 -3.69 1.56", "S 3.21 -3.69 -1.56", "S -3.21 -3.69 1.56", "S -3.21 -3.69 -1.56", "S -4.80 -0.94 1.56", "W -3.18 -0.07 0.00", "S -1.66 -0.96 1.56", "S -1.66 -0.96 -1.56"], "landing_from_above": ["Ti 0.00 -0.03 0.00", "W 3.21 -0.03 0.00", "S 4.78 -0.93 -1.57", "S -3.16 1.83 1.55", "S -3.16 1.83 -1.55", "S 1.62 -0.93 1.55", "S 1.62 -0.93 -1.55", "W -1.59 2.80 0.00", "S 0.00 1.86 1.54", "S 0.00 1.86 -1.54", "W 1.59 2.80 0.00", "S 3.16 1.83 1.55", "S 3.16 1.83 -1.55", "W -1.59 -2.76 0.00", "S 0.00 -3.67 1.57", "S 0.00 -3.67 -1.57", "W 1.59 -2.76 0.00", "S 3.18 -3.67 1.56", "S 3.18 -3.67 -1.56", "S -3.18 -3.67 1.56", "S -3.18 -3.67 -1.56", "S -4.78 -0.93 1.57", "W -3.21 -0.03 0.00", "S -1.62 -0.93 1.55", "S -1.62 -0.93 -1.55"]}, "run_times": ["relaxation with r²SCAN+rVV10 in our DFT code (3 atoms): 5 s on 8 vCPUs (AMD EPYC).", "starting structures, relaxed by the learned potential PET-MAD-S 1.6 (80 atoms): 46 s on 4 vCPUs (AMD EPYC).", "r²SCAN+rVV10 relaxations in our DFT code, with searches for lower electronic states, 25 runs (80 to 81 atoms): 65 to 520 s each on 16 vCPUs (AMD EPYC, Intel Xeon).", "a search for resting places and paths, by the learned potential PET-MAD-S 1.6 (81 atoms): 176 s on 8 vCPUs (AMD EPYC).", "single points in our DFT code, with searches for lower electronic states, by r²SCAN+rVV10, rev-vdW-DF2, RPBE, 3 runs (1 to 81 atoms): 422 to 1,110 s each on 16 vCPUs (AMD EPYC).", "HSE06+rVV10 single point in our DFT code, started from r²SCAN+rVV10's, with searches for lower electronic states, 2 runs (80 to 81 atoms): 37 to 48 s each on one H200.", "HSE06+rVV10 single point in our DFT code, started from r²SCAN+rVV10's, with searches for lower electronic states (1 atoms): 19 s on one H100.", "r²SCAN+rVV10 single points of the free atom in our DFT code, from 2 starts of its spin, with searches for lower electronic states (1 atoms): 223 s on 8 vCPUs (Intel Xeon).", "rev-vdW-DF2 single points of the free atom in our DFT code, from 2 starts of its spin, with searches for lower electronic states (1 atoms): 129 s on 8 vCPUs (Intel Xeon).", "RPBE single points of the free atom in our DFT code, from 2 starts of its spin, with searches for lower electronic states (1 atoms): 143 s on 8 vCPUs (Intel Xeon).", "HSE06+rVV10 single points of the free atom in our DFT code, from 2 starts of its spin, with searches for lower electronic states (1 atoms): 151 s on 8 vCPUs (AMD EPYC).", "r²SCAN+rVV10 relaxation of the solid metal in our DFT code (2 atoms): 10 s on 8 vCPUs (AMD EPYC)."]}